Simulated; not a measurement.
{"formula": "SrRh(BO3)2", "space_group": "R-3", "property": "band gap", "method": {"name": "HSE06, without phonons or spin–orbit coupling", "program": "dft", "known_error": "In our one test on a magnet of a 4d or 5d metal HSE06's gap was about 2 eV wider than the measured one, and in 44 magnetic insulators of 3d metals it missed by 0.7 eV on average."}, "notes": ["The least direct gap is taken within one spin.", "HSE06's band edges were sought on its k-mesh, at points where the ground state's bands lie at or near their edges, and where its own levels pointed to a narrower gap. So a place that symmetry doesn't fix is usually taken from those bands, and is only rough.", "An atomic sphere holds only a third to three quarters of a 4d or 5d ion's spin.", "Coordinates of k are in the reciprocal axes of the conventional cell.", "The remaining notes are on the crystal's structure and ground state.", "Without a U, r²SCAN can turn an insulating oxide or halide with moments into a metal.", "r²SCAN can give a metal moments that are too large, or that the real one lacks, and can choose the wrong order."], "caution": "Some of these results are doubtful; see the notes after them.", "values": {"band_gap_eV": 1.26, "gap_type": "indirect", "valence_top_at": "near k = (0.29, 0.29, 0.6)", "conduction_bottom_at": "Γ", "least_direct_gap_eV": 1.78, "least_direct_gap_at": "near k = (0.21, 0.03, 0.46)", "sizes_of_the_largest_moments_within_atomic_spheres_μB": {"Rh": 0.61}}, "structure": {"cell": {"a": 4.868, "c": 16.628}, "sites": [["Sr", "3a", 0, 0, 0], ["Rh", "3b", 0, 0, 0.5], ["B", "6c", 0, 0, 0.2306], ["O", "18f", 0.0326, 0.4074, 0.902]], "relaxed_in": "r²SCAN", "starting_structure": "a calculated one from the Alexandria database"}, "ground_state": {"method": "r²SCAN", "program": "dft", "energy_above_hull_meV_per_atom": 88, "band_gap_eV": 0.0, "magnetic_order": "ferromagnetic", "kind_of_order_is_decided_in_this_method": false}, "notes_on_the_results": {"notes": ["Both edges belong to the minority spin.", "HSE06 can hold up moments and open a false gap in a compound of a 4d or 5d metal that is really a metal, as many ruthenates and molybdates are.", "The structure was relaxed as a metal's, since r²SCAN leaves it no gap.", "The remaining notes are on the crystal's structure and ground state.", "The magnetic order is undecided, since the lowest states are too close to rank with confidence.", "The Rh ions lie on a symmetry axis and, by a rough count from the net moment, may have their d level partly filled. Uniform strains that split it led to no clearly lower state, but no run started from a Jahn–Teller distortion that alternates from ion to ion. So r²SCAN could have missed a gap that needs such a distortion, or an order of the orbitals or charges.", "The ground state leaves out spin–orbit coupling, which is strong on Rh, and can change or remove the moments, and with them the order and any gap."]}, "run_times": {"this_property": ["HSE06 single point with band energies, 3 runs (10 atoms, 196 k-points, spin-polarised): from 48 s (bands at 15 k-points) to 69 s (bands at 5 k-points) on 16 vCPUs (AMD EPYC), summing to 2.8 min."]}}